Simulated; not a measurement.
{"formula": "LiClO4·H2O", "space_group": "C2/c", "property": "band gap", "method": {"name": "HSE06, without phonons or spin–orbit coupling, but for the values that name the coupling", "program": "dft"}, "notes": ["HSE06's band edges were sought on its k-mesh, at points where the ground state's bands lie at or near their edges, and where its own levels pointed to a narrower gap. So a place that symmetry doesn't fix is usually taken from those bands, and is only rough.", "Coordinates of k are in the reciprocal axes of the conventional cell."], "values": {"band_gap_eV": 8.02, "gap_type": "indirect, but nearly direct", "valence_top_at": "near k = (0.67, 0, −0.33)", "conduction_bottom_at": "Γ", "least_direct_gap_eV": 8.05, "least_direct_gap_at": "Γ", "band_gap_with_spin_orbit_eV": 8.02}, "structure": {"cell": {"a": 14.248, "b": 5.31, "c": 10.289, "beta": 111.57}, "sites": [["Li", "4c", 0.25, 0.25, 0], ["Li", "4e", 0, 0.5706, 0.25], ["H", "8f", 0.0985, 0.451, 0.0169], ["H", "8f", 0.1409, 0.3575, 0.4392], ["Cl", "8f", 0.1297, 0.0497, 0.2086], ["O", "8f", 0.0668, 0.1689, 0.6566], ["O", "8f", 0.0696, 0.2766, 0.163], ["O", "8f", 0.1213, 0.4674, 0.9392], ["O", "8f", 0.1707, 0.0454, 0.3605], ["O", "8f", 0.2106, 0.0504, 0.1562]], "relaxed_in": "r²SCAN", "starting_structure": "a calculated one from the Materials Project"}, "ground_state": {"method": "r²SCAN", "program": "dft", "energy_above_hull_meV_per_atom": 34, "band_gap_eV": 6.7, "magnetic_order": "none"}, "notes_on_the_results": {"notes": ["Spin–orbit coupling doesn't change the gap in r²SCAN on this structure, and so is taken not to change HSE06's."], "on_the_method": {"known_error": "In our tests on 19 crystals other than halides to which it gave over 6 eV, HSE06 missed the measured gap, mostly an edge of absorption, by 0.65 eV on average, and was usually too narrow."}}, "run_times": {"this_property": ["HSE06 single point with band energies (36 atoms, 20 k-points, bands at 1 k-point): 9.6 min on 16 vCPUs (Intel Xeon).", "r²SCAN+SOC single point with band energies (36 atoms, 30 k-points, with a search for the band edges): 9.7 min on 16 vCPUs (Intel Xeon).", "Together these used 5.1 vCPU-hours.", "Of these, the runs added for a study of the band edges with spin–orbit coupling used 2.6 vCPU-hours."]}}